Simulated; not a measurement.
{"formula": "LaV0.125Ti0.875O3", "space_group": "P2_1/c", "property": "random alloy", "of": {"alloy": "LaV1-xTixO3", "x": 0.875}, "method": {"name": "r²SCAN+U (U = 1.4 eV on Ti and 1 eV on V) on a special quasirandom cell of 80 atoms, at 0 K and without the entropy of mixing; the gap is HSE06's without spin–orbit coupling, from that cell's highest filled level to its lowest empty one", "program": "The DFT code, and icet 4.0 for the arrangement", "known_error": "In our tests on seven magnetic oxides of Ti or V, HSE06's gap was 0.9 to 2.2 eV wider than the measured one."}, "notes": ["The gap is that of one small arrangement, whose outermost levels may lie on a few atoms, so it can differ in a larger cell.", "In our tests two codes' mixing energies differed by up to 1.3 meV per atom, which here would be 0.06 eV in the interaction parameter.", "HSE06 can hold up the moments of an open d shell, and open a false gap in a compound that is really a metal, or make a real gap far too wide.", "r²SCAN+U can choose the wrong magnetic order for an end member, or give one to a crystal that really has none.", "The cell holds only 2 V atoms, so it is a rough stand-in for a random alloy.", "The distances are means over each shared site's 6 nearest atoms.", "V could take 2 kinds of site, and which it prefers wasn't sought.", "The formation energy is relative to double hcp La, Ti's fitted energy, V's fitted energy and O₂'s fitted energy."], "caution": "Some of these results are doubtful; see the notes after them.", "values": {"band_gap_eV": 1.43, "mixing_energy_meV_per_atom": -4.3, "interaction_parameter_eV_per_shared_site": -0.195, "formation_energy_eV_per_atom": -3.542, "net_spin_moment_μB_per_atom": null, "mean_sizes_of_spin_moments_in_atomic_spheres_μB": {"Ti": 0.56, "V": 2.04}, "density_g_per_cm3": 6.21, "volume_Å3_per_atom": 12.57, "volume_above_vegards_law_percent": 0.1, "mean_nearest_neighbour_distances_Å": {"V–O": 2.1, "Ti–O": 2.04}}, "structure": {"cell": {"a": 5.608, "b": 5.623, "c": 9.752, "beta": 125.16}, "sites": [["La", "4e", 0.2432, 0.0457, 0.75], [{"V": 0.125, "Ti": 0.875}, "2a", 0, 0, 0], [{"V": 0.125, "Ti": 0.875}, "2d", 0.5, 0, 0.5], ["O", "4e", 0.1668, 0.2053, 0.4578], ["O", "4e", 0.2494, 0.7062, 0.4572], ["O", "4e", 0.335, 0.0139, 0.2523]], "relaxed_in": "r²SCAN+U", "starting_structure": "one between the relaxed LaVO3 and LaTiO3, both begun in the structure of LaVO3, which is a measured one from the Crystallography Open Database"}, "ground_state": {"method": "r²SCAN+U", "program": "dft", "energy_above_hull_meV_per_atom": 4}, "notes_on_the_results": {"notes": ["Among measured and predicted phases the hull is of LaTiO3 (Pnma) and La2TiVO6 (P2_1/c), and lies 8 meV per atom below the end members in this structure, from which the mixing energy is taken.", "The cell's spins were started in the antiferromagnetic order that was found for LaTiO3, with its ions' orbitals filled as in the end members. No other start was tried, so a lower state may exist, and a real alloy's spins may be disordered. The mixing energy is taken from each end member's own lowest state, which for LaVO3 is antiferromagnetic.", "The cell's net moment of 0.02 μB per atom doesn't count as a value, since it depends on how this one arrangement shares the atoms between the two directions of spin.", "A U can give moments to a compound with one d electron that really has none, as it does the metal SrVO₃, and VO₂, whose ions really pair. An end member here has similarly small moments, so the alloy's values may share that doubt.", "The structure is the supercell's average, in LaVO3's symmetry, and the atoms lie up to 0.12 Å from its sites. A learned potential took the relaxation's first steps, and DFT finished it."]}, "run_times": {"this_property": ["r²SCAN+U single point, 10 runs (20 atoms): from 9 s (36 k-points, light settings) to 75 s (36 k-points, spin-polarised) on 4 vCPUs, summing to 5.2 min.", "r²SCAN+U single point, 17 runs (spin-polarised, light settings): from 11 s (20 atoms, 36 k-points) to 28 s (40 atoms, 16 k-points) on 16 vCPUs, summing to 5.8 min.", "r²SCAN+U search for the lowest filling of the orbitals, 6 runs (20 atoms, spin-polarised, light settings): from 71 s to 5.2 min (both of those: 18 k-points) on 4 vCPUs, summing to 14 min.", "r²SCAN+U relaxation, 4 runs (20 atoms, 36 k-points, spin-polarised): from 51 s (5 steps) to 4.1 min (14 steps) on 4 vCPUs (Intel Xeon), summing to 7.8 min.", "r²SCAN+U relaxation, 2 runs (20 atoms, 150 k-points, spin-polarised, 2 steps): 4 to 8 s each on one H100 GPU.", "r²SCAN+U single point with band energies (20 atoms, 150 k-points, bands at 144 k-points, spin-polarised): 49 s on 16 vCPUs (Intel Xeon).", "r²SCAN+U single point with band energies, 2 runs (20 atoms, 150 k-points, spin-polarised): 47 s (bands at 30 k-points) and 94 s (bands at 52 k-points) on 4 vCPUs.", "The learned potential PET-MAD, first guess at the structure, which DFT may not use (20 atoms): 12 s on 4 vCPUs (AMD EPYC).", "r²SCAN+U single point, 7 runs (20 atoms): from 26 s (72 k-points, light settings) to 94 s (36 k-points, spin-polarised) on 4 vCPUs (Intel Xeon), summing to 5.7 min.", "r²SCAN+U single point, 29 runs (spin-polarised): from 8 s (20 atoms, 80 k-points, light settings) to 7.1 min (80 atoms, 48 k-points) on 16 vCPUs, summing to 23 min.", "r²SCAN+U relaxation, 7 runs (spin-polarised): from 16 s (20 atoms, 36 k-points, 6 steps) to 5.9 min (80 atoms, 12 k-points, 5 steps) on 16 vCPUs, summing to 11 min.", "r²SCAN+U single point with band energies, 4 runs (spin-polarised): from 33 s (20 atoms, 150 k-points, bands at 43 k-points) to 28 min (80 atoms, 48 k-points, bands at 120 k-points) on 16 vCPUs (Intel Xeon), summing to 53 min.", "The learned potential PET-OMat, relaxations of the shaken end members, with the choice of their supercell (80 atoms): 42 s on 4 vCPUs (AMD EPYC).", "icet and the learned potential PET-OMat, search for a special quasirandom structure, and its relaxation to start DFT from (80 atoms): 56 s on 4 vCPUs (AMD EPYC).", "r²SCAN+U relaxation, unconverged, 2 runs (80 atoms, 12 k-points, spin-polarised): 9.2 min (7 steps) and 10 min (6 steps) on 16 vCPUs (Intel Xeon).", "HSE06 single point with band energies (80 atoms, 8 k-points, bands at 3 k-points, spin-polarised): 8.9 min on 32 vCPUs (Intel Xeon).", "Together these used 38 vCPU-hours and 13 s of an H100.", "Its runs, timed or not, include those on its pure end members."]}}